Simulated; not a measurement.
{"formula": "Sr2Sb2S5", "space_group": "P2_1/c", "property": "spin–orbit splittings at the band edges", "method": {"name": "r²SCAN with spin–orbit coupling", "program": "dft", "known_error": "In our tests on 11 semiconductors with no atom heavier than tellurium, r²SCAN's split-off energies were typically 5% under the measured ones (in Carrier and Wei, arXiv:cond-mat/0403409), while its gaps are usually too narrow, and its spin splittings have had only one test against measurement (Sakano et al., arXiv:1205.3005)."}, "notes": ["The bands, and so the gap, were made self-consistent with spin–orbit coupling, with no atom moved.", "The crystal has an inversion, which with time reversal keeps every level twofold, so no band's spins are split.", "Coordinates of k are in the reciprocal axes of the conventional cell.", "The remaining notes are on the crystal's structure and ground state.", "The gap in r²SCAN+rVV10 is typically 20 to 30% too narrow, by our tests."], "structure": {"cell": {"a": 15.493, "b": 5.901, "c": 11.742, "beta": 110.46}, "sites": [["Sr", "4e", 0.1057, 0.1983, 0.3127], ["Sr", "4e", 0.3351, 0.2208, 0.1682], ["Sb", "4e", 0.1307, 0.7478, 0.5741], ["Sb", "4e", 0.3876, 0.6497, 0.9548], ["S", "4e", 0.1011, 0.7006, 0.2652], ["S", "4e", 0.1221, 0.1668, 0.0664], ["S", "4e", 0.2991, 0.7221, 0.1581], ["S", "4e", 0.3073, 0.2089, 0.4063], ["S", "4e", 0.4998, 0.0173, 0.6479]], "relaxed_in": "r²SCAN+rVV10", "starting_structure": "a guess, made by putting other elements into another crystal's structure, and relaxing or resizing it with learned potentials"}, "values": {"r²SCAN_gap_without_the_coupling_eV": 2.24, "r²SCAN_gap_with_the_coupling_eV": 2.18, "valence_top_at": "near k = (0, 0.48, 0)", "conduction_bottom_at": "zone-boundary point k = (0.5, 0.5, −0.5)", "valence_spin_splitting_meV": 0, "valence_spin_splitting_coefficient_α_eV_Å": 0, "conduction_spin_splitting_meV": 0, "conduction_spin_splitting_coefficient_α_eV_Å": 0}, "ground_state": {"method": "r²SCAN+rVV10", "program": "dft", "energy_above_hull_meV_per_atom": 2, "magnetic_order": "none"}, "notes_on_the_results": {"notes": ["Without the coupling, neither edge is a threefold level that lies clear of the other bands, so no split-off energy is given."]}, "run_times": {"this_property": ["r²SCAN single point (36 atoms, 12 k-points): 28 s on 4 vCPUs (AMD EPYC).", "r²SCAN single point (36 atoms, 50 k-points): 26 s on 16 vCPUs (AMD EPYC).", "r²SCAN single point with band energies, 4 runs (36 atoms, 12 k-points): from 19 s (bands at 12 k-points) to 42 s (bands at 57 k-points) on 16 vCPUs (AMD EPYC), summing to 1.9 min.", "r²SCAN+SOC single point with band energies (36 atoms, 12 k-points, with a search for the band edges over many further k-points): 85 s on 16 vCPUs (AMD EPYC).", "Together these used 62 vCPU-minutes."]}}